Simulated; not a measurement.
{"formula": "FeF3", "space_group": "Fd-3m", "property": "magnetocrystalline anisotropy and orbital moments", "method": {"name": "r²SCAN with spin–orbit coupling, in the projected form, by second variation, without the spins' canting", "program": "dft", "known_error": "On insulators with first-row d³ or high-spin d⁵ ions in our tests, it missed the measured anisotropy by up to 0.35 meV per magnetic atom. On eight of those in the DFT code, second variation missed by up to 0.13 meV, which was half of that crystal's measured value, and gave the wrong sign for one with a tiny anisotropy. r²SCAN has no unique form for spins that can tilt. On 60 random magnets with small cells, in the DFT code but with older PAW data and coarser k-meshes, the spin–orbit part in its multicollinear form, which we trust less, differed from the projected form's by a median of 21%, and had the other sign for 6."}, "notes": ["These values belong to the calculated collinear order, which may well not be the real one, and another order would have others.", "The anisotropy is for 0 K, and includes the dipolar energy. We haven't tested the orbital moments against measurements.", "The remaining notes are on the crystal's structure and ground state.", "A real form can lie above another if it is made at high pressure or temperature. DFT can also misrank two forms, as r²SCAN puts rutile above anatase, and hcp Co above bcc.", "In our tests on five chlorides and bromides, the gap in r²SCAN with a U was up to 1.5 eV too narrow. We have tested no fluoride, whose gap may be several eV too narrow.", "r²SCAN+U can choose the wrong magnetic order, or give one to a crystal that really has none."], "caution": "The crystal's structure or ground state is in some doubt; see the notes after the results.", "structure": {"origin_choice": 2, "cell": {"a": 10.363}, "sites": [["Fe", "16c", 0, 0, 0], ["F", "48f", 0.3106, 0.125, 0.125]], "relaxed_in": "r²SCAN+U (U = 2.5 eV on Fe)", "starting_structure": "a measured one from the Crystallography Open Database"}, "values": {"anisotropy_constant_MJ_per_m3": 0.089, "anisotropy_energy_meV_per_magnetic_atom": 0.039, "easy_axis": "c", "direction_is_clear_of_the_known_error": false, "orbital_moments_μB": {"spins along c": {"Fe": 0.011}, "spins along a": {"Fe": 0.011}}}, "ground_state": {"method": "r²SCAN+U", "program": "dft", "energy_above_hull_meV_per_atom": 31, "magnetic_order": "antiferromagnetic"}, "notes_on_the_results": {"notes": ["In the calculated order, spins are opposed in 2/3 of the Fe–Fe pairs at 3.66 Å. The real crystal's pattern can be another.", "Spin–orbit coupling is added to the collinear state by second variation. In r²SCAN the spin moments within atomic spheres are Fe ±4.02; F ±0.18 and 0.00 μB. This calculation leaves out the U, so its moments and gap differ from the ground state's. Without spin–orbit coupling, and on a rough k-mesh, the gap is about 2.4 eV.", "The easy axis comes out as c. Spins at right angles to it, along a, cost 0.0388 meV per magnetic atom more, so K = 0.089 MJ/m³. K is less than semilocal functionals usually miss by in an insulator, so which direction is easier isn't settled. The order has less symmetry than the crystal, and this is for the domain whose spins are reversed by the shortest step along [011] and kept by that along [110].", "In meV per magnetic atom, the energy along a less that along c is made of −0.002 from spin–orbit coupling in second variation and +0.041 from the dipolar fields between the atoms (without a sample's shape). Half the change in each element's spin–orbit energy is Fe −0.001, F −0.001. That splits what two elements cause together equally between them, and would add up to the first part if second order were exact.", "Orbital moments are means over a site's atoms, projected on orthogonalised (Löwdin) atomic orbitals, in second variation, and positive where parallel to the atom's spin.", "The dipolar part is summed over the spin density of the run without spin–orbit coupling. It leaves out each atom's field on itself, taking an atom to be all the points that lie nearest to it.", "In its projected form, r²SCAN sees the spin density only along the direction that is being tested, so a tilt of the spins away from that direction has no exchange field. Symmetry lets the spins cant when they lie along some of these directions. The projected form leaves out the energy of that canting, which can exceed the whole anisotropy, and reverse its sign. Second variation in the multicollinear form, which includes canting but can also give an ion a false anisotropy, above all one of spin ½, would make the whole energy along a less that along c +0.0363 meV per magnetic atom, in place of +0.0388.", "The finest k-mesh has 256 points, with a smearing of 0.05 eV. The directions are compared by their free energies at that smearing. The PAW data and the cutoff, of 627 eV, are the defaults of the DFT code.", "The remaining notes are on the crystal's structure and ground state.", "The crystal lies 31 meV per atom above another structure of this formula, a measured one (COD 1000476) in space group R-3c.", "In its magnetic order, a distortion shifts atoms by up to 0.01 Å, which is averaged out in the structure that is given."]}, "run_times": {"this_property": ["r²SCAN single point (32 atoms, 32 k-points, spin-polarised): 11 s on 8 vCPUs (Intel Xeon).", "NumPy and SciPy, dipolar sum over the spin density: 12 s on 8 vCPUs (Intel Xeon).", "r²SCAN single point with force-theorem magnetic anisotropy, continued from the converged state, 3 runs (32 atoms, 32 k-points, spin-polarised): from 49 s to 3.5 min (256-point k-mesh for the non-self-consistent bands) on 8 vCPUs (Intel Xeon), summing to 6.5 min.", "Together these used 55 vCPU-minutes."]}}